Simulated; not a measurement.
{"material": "Ti(0001) on Sn-ended SrSnO₃(010) (orthorhombic perovskite structure)", "family": "metal films on ceramics with which they would react", "design": {"metal": "Ti(0001)", "substrate": "SrSnO3(010):Sn"}, "interface": "Ti(0001) on Sn-ended SrSnO₃(010) (orthorhombic perovskite structure)", "metal_structure": "hcp", "model": "A clean film on a clean face, at 0 K. It is strained to a common cell with at least six of its atoms to a layer, and never to a smaller one or a multiple of that, even where the two lattices match, so it usually meets the face at many different sites. The work of adhesion is the work to part them, or twice the metal's surface energy if that is less. The contact angle follows from it by the Young–Dupré equation.", "method": "r²SCAN+rVV10 with PAW at 450 eV, in the DFT code. The learned potential PET-MAD searched for the face's reconstruction and the film's placing, and DFT relaxed the lowest that it found, with the ceramic's lower half held and the film's outer layers rigid. There is no dipole correction. Each material's crystal and surface energy, and an insulator's band edges, were calculated once beforehand, and aren't among this design's timed runs.", "check_against_measurements": {"summary": "This method failed its check. On 45 pairs that would react, changes in the work of adhesion were 1.3 J/m² from those of liquid drops, mostly read at second hand, where 0.45 was allowed and predicting none gives 0.94. Under half of the large changes had the right sign. The drops' works were divided by 0.78, for temperature. A real drop lies on the products of its reaction, while this film lies on the unreacted crystal. The angle was not scored, and the height and any barrier are unchecked.", "properties": {}}, "warnings": ["This face's ending names its highest atoms, or an ionic crystal's highest cation, which needn't make up its whole outer plane.", "A barrier below about 1 eV may be no barrier at all, since r²SCAN's Fermi level stops near its own conduction edge, which lies up to 0.8 eV below HSE06's."], "caution": "Some of these results are doubtful; see the notes after them.", "work_of_adhesion_J_per_m2": 4.81, "work_to_part_J_per_m2": 5.2, "work_to_part_before_sides_relax_J_per_m2": 11.96, "work_to_part_by_PET_MAD_J_per_m2": 5.23, "given_back_as_sides_relax_J_per_m2": {"film": 0.66, "ceramic": 6.1}, "contact_angle_degrees": 0, "metal_surface_energy_J_per_m2": 2.4, "ceramic_surface_energy_mean_of_both_faces_J_per_m2": 1.5, "first_layer_above_highest_ceramic_atom_angstrom": -0.26, "first_layer_to_nearest_ceramic_atom": {"Ti–Sr": {"least_angstrom": 4.1, "mean_angstrom": 5.07, "film_atoms": 13, "film_atoms_near_the_least": 1, "near_means_within_angstrom": 0.35}, "Ti–O": {"least_angstrom": 1.87, "mean_angstrom": 1.94, "film_atoms": 13, "film_atoms_near_the_least": 13, "near_means_within_angstrom": 0.35}, "Ti–Sn": {"least_angstrom": 2.71, "mean_angstrom": 3.05, "film_atoms": 13, "film_atoms_near_the_least": 9, "near_means_within_angstrom": 0.35}}, "in_the_top_angstrom_of_a_cell_of_the_bare_face": "4 O and 2 Sn", "area_angstrom2": 97.8, "film_principal_strains": [0.0654, -0.0494], "angle_as_laid_between_film_shortest_in_plane_bond_and_face_shortest_repeat_degrees": 8.1, "k_mesh": [3, 2, 1], "electron_barrier_with_HSE06_edges_eV": -0.11, "ceramic_HSE06_gap_on_its_mesh_eV": 3.64, "barrier_range_over_the_middle_atoms_eV": 0.52, "barrier_definition": "The bulk's HSE06 conduction edge, lined up on the electrostatic potential at the slab's middle atoms, less the slab's r²SCAN+rVV10 Fermi level. The range is the span of those atoms' line-ups. That span is between single sites of a thin, relaxed slab, and isn't the mean's error. In 173 test designs the innermost atoms alone moved the mean by at most about 0.25 eV.", "bulk_HSE06_and_r2SCAN_edges_seconds_on_16_CPUs": 79, "crystals": ["SrSnO₃ is indexed in Pnma, with a = 5.713 Å, b = 8.066 Å, c = 5.703 Å, as DFT relaxed it. It started from the Crystallography Open Database's entry 9014162, which PET-MAD relaxed first."], "structure_relaxed_by_PET_MAD": {"cell_angstrom": [[5.703, 5.713, 0.0], [-11.406, 5.713, 0.0], [0.0, 0.0, 34.969]], "elements": ["Sr", "Sr", "Sr", "Sr", "Sr", "Sr", "O", "O", "O", "O", "O", "O", "O", "O", "O", "O", "O", "O", "Sn", "Sn", "Sn", "Sn", "Sn", "Sn", "O", "O", "O", "O", "O", "O", "Sr", "Sr", "Sr", "Sr", "Sr", "Sr", "O", "O", "O", "O", "O", "O", "O", "O", "O", "O", "O", "O", "Sn", "Sn", "Sn", "Sn", "Sn", "Sn", "O", "O", "O", "O", "O", "O", "Sr", "Sr", "Sr", "Sr", "Sr", "Sr", "O", "O", "O", "O", "O", "O", "O", "O", "O", "O", "O", "O", "Sn", "Sn", "Sn", "Sn", "Sn", "Sn", "O", "O", "O", "O", "O", "O", "Sr", "Sr", "Sr", "Sr", "Sr", "Sr", "O", "O", "O", "O", "O", "O", "O", "O", "O", "O", "O", "O", "Sn", "Sn", "Sn", "Sn", "Sn", "Sn", "O", "O", "O", "O", "O", "O", "Ti", "Ti", "Ti", "Ti", "Ti", "Ti", "Ti", "Ti", "Ti", "Ti", "Ti", "Ti", "Ti", "Ti", "Ti", "Ti", "Ti", "Ti", "Ti", "Ti", "Ti", "Ti", "Ti", "Ti", "Ti", "Ti", "Ti", "Ti", "Ti", "Ti", "Ti", "Ti", "Ti", "Ti", "Ti", "Ti", "Ti", "Ti", "Ti", "Ti", "Ti", "Ti", "Ti", "Ti", "Ti", "Ti", "Ti", "Ti", "Ti", "Ti", "Ti", "Ti"], "positions_angstrom": [[-2.762, 5.908, 5.661], [-8.466, 5.908, 5.661], [2.941, 5.908, 5.661], [-5.795, 8.764, 5.661], [-0.092, 3.051, 5.661], [-5.795, 3.051, 5.661], [-2.559, 8.476, 5.5], [-8.262, 8.476, 5.5], [-2.559, 2.762, 5.5], [-5.998, 5.619, 5.5], [5.408, 5.619, 5.5], [-0.295, 5.619, 5.5], [-4.016, 10.269, 7.308], [1.687, 4.556, 7.308], [-4.016, 4.556, 7.308], [-4.541, 7.413, 7.308], [1.162, 1.699, 7.308], [1.162, 7.413, 7.308], [-2.862, 8.585, 7.51], [2.841, 2.872, 7.51], [-2.862, 2.872, 7.51], [-5.695, 5.728, 7.51], [0.008, 0.015, 7.51], [0.008, 5.728, 7.51], [-1.671, 6.908, 7.791], [-7.375, 6.908, 7.791], [-1.671, 1.195, 7.791], [-6.886, 4.052, 7.792], [-6.886, 9.765, 7.792], [-1.183, 4.052, 7.792], [-8.532, 5.556, 9.565], [2.874, 5.556, 9.565], [-2.829, 5.556, 9.565], [-0.024, 8.412, 9.565], [-5.727, 8.412, 9.565], [-0.024, 2.699, 9.565], [-3.212, 8.65, 9.552], [2.492, 2.936, 9.552], [-3.212, 2.936, 9.552], [-5.344, 5.793, 9.552], [-11.048, 5.793, 9.552], [0.359, 5.793, 9.552], [-6.934, 4.092, 11.308], [-6.934, 9.806, 11.308], [-1.231, 4.092, 11.308], [-1.621, 6.949, 11.308], [-7.324, 6.949, 11.308], [-1.621, 1.236, 11.308], [-5.703, 5.713, 11.568], [0.0, 0.0, 11.568], [0.0, 5.713, 11.568], [-2.852, 8.57, 11.568], [2.852, 2.857, 11.568], [-2.852, 2.857, 11.568], [-4.467, 7.33, 11.854], [1.236, 1.616, 11.854], [1.236, 7.33, 11.854], [-4.088, 10.186, 11.854], [1.615, 4.473, 11.854], [-4.088, 4.473, 11.854], [-2.885, 5.859, 13.555], [-8.569, 5.851, 13.543], [2.806, 5.866, 13.563], [-5.684, 8.72, 13.529], [0.004, 2.991, 13.543], [-5.653, 3.02, 13.549], [-2.451, 8.511, 13.614], [-8.208, 8.518, 13.615], [-2.52, 2.802, 13.644], [-6.052, 5.638, 13.617], [5.33, 5.652, 13.622], [-0.364, 5.624, 13.634], [-4.081, 10.19, 15.408], [1.569, 4.448, 15.479], [-4.079, 4.514, 15.464], [-4.463, 7.387, 15.353], [1.225, 1.62, 15.423], [1.232, 7.315, 15.418], [-2.828, 8.586, 15.612], [2.851, 2.848, 15.612], [-2.886, 2.874, 15.672], [-5.69, 5.761, 15.62], [-0.003, -0.002, 15.622], [-0.038, 5.715, 15.643], [-1.615, 6.974, 15.96], [-7.302, 6.995, 15.881], [-1.6, 1.285, 15.936], [-6.95, 4.153, 15.948], [-7.011, 9.874, 15.921], [-1.296, 4.134, 15.977], [-8.486, 5.621, 17.535], [2.802, 5.565, 17.483], [-2.82, 5.62, 17.651], [-0.092, 8.406, 17.587], [-5.648, 8.61, 17.509], [-0.033, 2.671, 17.486], [-3.126, 8.59, 17.768], [2.605, 2.82, 17.758], [-3.404, 2.928, 17.816], [-5.352, 6.031, 17.681], [-10.962, 5.594, 17.71], [0.328, 5.89, 17.792], [-6.74, 4.195, 19.236], [-6.532, 9.481, 19.711], [-1.352, 4.101, 19.049], [-1.722, 6.947, 19.888], [-7.935, 6.6, 19.943], [-1.566, 1.168, 18.976], [-5.828, 5.959, 19.714], [-11.442, 5.823, 19.788], [-0.054, 5.419, 19.816], [-2.719, 8.857, 19.815], [2.464, 2.799, 19.868], [-2.654, 2.7, 19.757], [-4.926, 8.784, 22.546], [0.244, 2.806, 22.567], [0.078, 8.172, 21.553], [-3.554, 11.2, 22.535], [1.767, 5.264, 22.652], [-4.486, 5.037, 21.572], [-2.114, 12.34, 21.912], [-3.071, 9.34, 22.586], [0.82, 12.539, 22.379], [-3.501, 14.72, 22.516], [-5.093, 12.296, 22.349], [-0.829, 14.94, 21.58], [-7.429, 13.905, 22.51], [-7.727, 11.396, 22.549], [-8.768, 16.087, 22.74], [-10.097, 12.97, 22.653], [-5.891, 16.252, 22.788], [-11.654, 15.497, 22.514], [-12.911, 12.833, 21.858], [-2.235, 14.159, 24.814], [-3.479, 11.554, 24.568], [0.673, 14.529, 24.57], [-3.889, 16.53, 24.755], [-5.299, 13.894, 24.681], [-6.562, 11.14, 24.901], [-7.18, 15.864, 25.066], [-8.302, 13.275, 24.953], [-8.892, 18.137, 24.666], [-10.22, 15.297, 24.854], [-11.655, 12.746, 24.838], [-0.505, 11.837, 24.715], [-13.229, 14.961, 24.935], [-2.207, 12.346, 27.156], [-3.523, 9.71, 27.156], [0.864, 12.786, 27.156], [-3.962, 14.544, 27.156], [-5.278, 11.907, 27.156], [-0.891, 14.983, 27.156], [-7.033, 14.104, 27.156], [-8.349, 11.468, 27.156], [-8.788, 16.302, 27.156], [-10.104, 13.665, 27.156], [-5.717, 16.741, 27.156], [-11.858, 15.862, 27.156], [-13.175, 13.225, 27.156], [-2.353, 13.958, 29.469], [-3.669, 11.321, 29.469], [0.718, 14.397, 29.469], [-4.108, 16.155, 29.469], [-5.424, 13.518, 29.469], [-6.74, 10.882, 29.469], [-7.179, 15.716, 29.469], [-8.495, 13.079, 29.469], [-8.934, 17.913, 29.469], [-10.25, 15.276, 29.469], [-11.566, 12.639, 29.469], [-0.598, 11.76, 29.469], [-13.321, 14.837, 29.469]]}, "structure_relaxed_by_DFT": {"cell_angstrom": [[5.703, 5.713, 0.0], [-11.406, 5.713, 0.0], [0.0, 0.0, 34.969]], "elements": ["Sr", "Sr", "Sr", "Sr", "Sr", "Sr", "O", "O", "O", "O", "O", "O", "O", "O", "O", "O", "O", "O", "Sn", "Sn", "Sn", "Sn", "Sn", "Sn", "O", "O", "O", "O", "O", "O", "Sr", "Sr", "Sr", "Sr", "Sr", "Sr", "O", "O", "O", "O", "O", "O", "O", "O", "O", "O", "O", "O", "Sn", "Sn", "Sn", "Sn", "Sn", "Sn", "O", "O", "O", "O", "O", "O", "Sr", "Sr", "Sr", "Sr", "Sr", "Sr", "O", "O", "O", "O", "O", "O", "O", "O", "O", "O", "O", "O", "Sn", "Sn", "Sn", "Sn", "Sn", "Sn", "O", "O", "O", "O", "O", "O", "Sr", "Sr", "Sr", "Sr", "Sr", "Sr", "O", "O", "O", "O", "O", "O", "O", "O", "O", "O", "O", "O", "Sn", "Sn", "Sn", "Sn", "Sn", "Sn", "O", "O", "O", "O", "O", "O", "Ti", "Ti", "Ti", "Ti", "Ti", "Ti", "Ti", "Ti", "Ti", "Ti", "Ti", "Ti", "Ti", "Ti", "Ti", "Ti", "Ti", "Ti", "Ti", "Ti", "Ti", "Ti", "Ti", "Ti", "Ti", "Ti", "Ti", "Ti", "Ti", "Ti", "Ti", "Ti", "Ti", "Ti", "Ti", "Ti", "Ti", "Ti", "Ti", "Ti", "Ti", "Ti", "Ti", "Ti", "Ti", "Ti", "Ti", "Ti", "Ti", "Ti", "Ti", "Ti"], "positions_angstrom": [[-2.762, 5.908, 5.661], [-8.466, 5.908, 5.661], [2.941, 5.908, 5.661], [-5.795, 8.764, 5.661], [-0.092, 3.051, 5.661], [-5.795, 3.051, 5.661], [-2.559, 8.476, 5.5], [-8.262, 8.476, 5.5], [-2.559, 2.762, 5.5], [-5.998, 5.619, 5.5], [5.408, 5.619, 5.5], [-0.295, 5.619, 5.5], [-4.016, 10.269, 7.308], [1.687, 4.556, 7.308], [-4.016, 4.556, 7.308], [-4.541, 7.413, 7.308], [1.162, 1.699, 7.308], [1.162, 7.413, 7.308], [-2.862, 8.585, 7.51], [2.841, 2.872, 7.51], [-2.862, 2.872, 7.51], [-5.695, 5.728, 7.51], [0.008, 0.015, 7.51], [0.008, 5.728, 7.51], [-1.671, 6.908, 7.791], [-7.375, 6.908, 7.791], [-1.671, 1.195, 7.791], [-6.886, 4.052, 7.792], [-6.886, 9.765, 7.792], [-1.183, 4.052, 7.792], [-8.532, 5.556, 9.565], [2.874, 5.556, 9.565], [-2.829, 5.556, 9.565], [-0.024, 8.412, 9.565], [-5.727, 8.412, 9.565], [-0.024, 2.699, 9.565], [-3.212, 8.65, 9.552], [2.492, 2.936, 9.552], [-3.212, 2.936, 9.552], [-5.344, 5.793, 9.552], [-11.048, 5.793, 9.552], [0.359, 5.793, 9.552], [-6.934, 4.092, 11.308], [-6.934, 9.806, 11.308], [-1.231, 4.092, 11.308], [-1.621, 6.949, 11.308], [-7.324, 6.949, 11.308], [-1.621, 1.236, 11.308], [-5.703, 5.713, 11.568], [0.0, 0.0, 11.568], [0.0, 5.713, 11.568], [-2.852, 8.57, 11.568], [2.852, 2.857, 11.568], [-2.852, 2.857, 11.568], [-4.467, 7.33, 11.854], [1.236, 1.616, 11.854], [1.236, 7.33, 11.854], [-4.088, 10.186, 11.854], [1.615, 4.473, 11.854], [-4.088, 4.473, 11.854], [-2.876, 5.866, 13.579], [-8.563, 5.856, 13.565], [2.806, 5.874, 13.588], [-5.691, 8.724, 13.552], [-0.007, 3.003, 13.563], [-5.656, 3.027, 13.572], [-2.451, 8.513, 13.59], [-8.208, 8.523, 13.588], [-2.52, 2.799, 13.617], [-6.052, 5.641, 13.588], [5.322, 5.647, 13.598], [-0.36, 5.632, 13.605], [-4.082, 10.193, 15.357], [1.59, 4.46, 15.414], [-4.074, 4.524, 15.394], [-4.463, 7.388, 15.301], [1.203, 1.628, 15.354], [1.224, 7.329, 15.359], [-2.832, 8.588, 15.602], [2.845, 2.839, 15.599], [-2.893, 2.879, 15.666], [-5.686, 5.762, 15.604], [-0.004, -0.002, 15.609], [-0.023, 5.716, 15.63], [-1.631, 6.95, 15.896], [-7.344, 6.948, 15.776], [-1.632, 1.253, 15.897], [-6.924, 4.126, 15.875], [-6.98, 9.836, 15.868], [-1.265, 4.106, 15.893], [-8.461, 5.622, 17.538], [2.825, 5.506, 17.505], [-2.832, 5.666, 17.665], [-0.102, 8.394, 17.573], [-5.632, 8.612, 17.534], [-0.028, 2.679, 17.465], [-3.103, 8.598, 17.698], [2.586, 2.807, 17.673], [-3.404, 2.994, 17.737], [-5.393, 6.06, 17.619], [-10.979, 5.606, 17.662], [0.353, 5.87, 17.704], [-6.715, 4.225, 19.167], [-6.68, 9.522, 19.63], [-1.318, 4.126, 19.003], [-1.681, 6.957, 19.804], [-7.93, 6.603, 19.849], [-1.585, 1.23, 18.92], [-5.816, 5.979, 19.723], [-11.514, 5.834, 19.753], [-0.02, 5.45, 19.788], [-2.672, 8.891, 19.812], [2.429, 2.753, 19.848], [-2.677, 2.764, 19.718], [-4.939, 8.752, 22.487], [0.253, 2.839, 22.459], [0.09, 8.162, 21.509], [-3.563, 11.176, 22.454], [1.815, 5.23, 22.576], [-4.514, 4.999, 21.477], [-2.116, 12.298, 21.852], [-3.077, 9.304, 22.518], [0.83, 12.502, 22.368], [-3.459, 14.694, 22.499], [-5.051, 12.355, 22.23], [-0.817, 14.908, 21.498], [-7.406, 13.938, 22.462], [-7.66, 11.388, 22.55], [-8.779, 16.103, 22.632], [-10.065, 12.91, 22.53], [-5.861, 16.269, 22.738], [-11.667, 15.492, 22.44], [-12.904, 12.829, 21.802], [-2.128, 14.112, 24.705], [-3.447, 11.589, 24.478], [0.68, 14.552, 24.497], [-3.911, 16.491, 24.704], [-5.364, 13.825, 24.607], [-6.591, 11.119, 24.903], [-7.197, 15.834, 24.957], [-8.377, 13.265, 24.882], [-8.827, 18.122, 24.572], [-10.198, 15.352, 24.792], [-11.583, 12.772, 24.787], [-0.572, 11.799, 24.659], [-13.205, 14.941, 24.86], [-2.195, 12.266, 27.062], [-3.511, 9.629, 27.062], [0.876, 12.705, 27.062], [-3.95, 14.463, 27.062], [-5.266, 11.826, 27.062], [-0.878, 14.902, 27.062], [-7.02, 14.023, 27.062], [-8.336, 11.387, 27.062], [-8.775, 16.221, 27.062], [-10.091, 13.584, 27.062], [-5.704, 16.66, 27.062], [-11.846, 15.781, 27.062], [-13.162, 13.144, 27.062], [-2.341, 13.877, 29.376], [-3.657, 11.24, 29.376], [0.73, 14.316, 29.376], [-4.096, 16.074, 29.376], [-5.412, 13.438, 29.376], [-6.728, 10.801, 29.376], [-7.167, 15.635, 29.376], [-8.483, 12.998, 29.376], [-8.921, 17.832, 29.376], [-10.238, 15.195, 29.376], [-11.554, 12.558, 29.376], [-0.586, 11.68, 29.376], [-13.308, 14.756, 29.376]]}, "work_of_adhesion_is_capped": "The calculated work to part is larger than the metal's own work of cohesion, so the work of adhesion is the latter. The work to part is the interface's, and a margin of under about 0.1 J/m² doesn't settle which would break first.", "notes_on_the_results": {"known_limit": "The size of a negative barrier is unsure. Such a value says only that this method finds no barrier, with r²SCAN+rVV10's Fermi level above even HSE06's bulk conduction edge. Electrons can then enter the ceramic and bend its bands over 1 to 3 nm, so the value depends on the depth at which it's read, which here is the middle of a thin slab. On TiO₂ and titanates, and less so on NaTaO₃ and WO₃, a negative value may come more from the line-up than from bending, as it depends on which atoms place the edge. Which atoms place the edge correctly wasn't established.", "warnings": ["This interface has reacted: the film has pulled 5 O out of place, breaking each one's shortest bond to the ceramic. So these works are not those of an intact interface.", "The ceramic's top, from which the height is taken, is at its highest O, and 2.70 Å above the bare face's. Of the atoms in its outer 1 Å, 9 of 12 O have risen by 0.21 to 2.70 Å, 6 of 6 Sn have risen by 0.11 to 0.23 Å and 3 of 12 O have sunk by 0.25 to 0.50 Å.", "Relaxed from where they part, the two sides would give 5.74 J/m². The work to part is less, since a side lies lower when it's relaxed as it was first made.", "The ceramic itself would cleave for less than the work of adhesion, at 3.00 J/m².", "In every placing that PET-MAD tried, some atom left its layer, so this interface is not abrupt.", "By PET-MAD's energies of known phases, these two would react, by 0.82 eV an atom. This is their contact before any new phase has grown."]}, "run_times": ["search of a film's placings with PET-MAD (172 atoms): 309 s on 16 vCPUs (AMD EPYC).", "r²SCAN+rVV10 relaxation of a slab, 7 runs (52 to 172 atoms): 76 to 2,319 s each on 16 vCPUs (AMD EPYC, Intel Xeon).", "r²SCAN+rVV10 levels of a slab (172 atoms): 221 s on 16 vCPUs (Intel Xeon)."]}